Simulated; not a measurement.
{"material": "amorphous Si₇₇Y₂₃ oxynitride with 17% N", "nominal_atomic_percent": {"N": 10.79, "O": 52.68, "Si": 28.13, "Y": 8.4}, "how_its_cells_were_made": "The learned potential PET-MAD-S 1.6 cooled 6 melts of about 99 atoms (starting temperature 3900 to 4400 K) at 85 to 96 K/ps, with its pressure corrected to DFT's, to 45% of their starting temperature, and then to 300 K in a few ps. VASP, in r²SCAN+rVV10 without spin, then relaxed each glass's atoms and volume at 0 K. Springs kept the hot anions from pairing. So fast a quench leaves more disorder than a real glass has, and the composition may really crystallise or unmix.", "cell": "Number 1 of 6. One cell's values scatter about the glass's.", "atoms_in_the_cell": {"N": 11, "O": 53, "Si": 28, "Y": 9}, "structure": {"method": "A learned potential's quench, last relaxed in r²SCAN+rVV10 by our DFT code.", "cubic_cell_side_angstrom": 10.975, "positions_angstrom": {"N": [[4.88, 10.74, 3.53], [5.0, 9.79, 10.94], [0.61, 0.78, 0.91], [5.46, 10.92, 8.75], [6.66, 3.42, 0.1], [9.42, 3.07, 7.44], [10.75, 0.5, 4.36], [8.95, 2.02, 1.12], [0.5, 8.52, 4.88], [8.91, 8.01, 0.8], [1.98, 8.05, 7.23]], "O": [[8.41, 5.43, 6.63], [0.51, 8.87, 0.8], [7.01, 4.23, 8.48], [4.16, 6.93, 8.59], [7.03, 9.53, 2.38], [2.1, 10.51, 3.61], [2.06, 2.37, 5.38], [4.78, 8.47, 6.8], [2.6, 4.35, 3.37], [0.11, 6.43, 10.78], [5.91, 4.26, 3.17], [3.57, 1.27, 7.2], [8.4, 8.06, 6.63], [10.37, 1.82, 9.77], [4.79, 4.94, 10.02], [2.12, 3.69, 0.85], [7.45, 9.39, 9.66], [10.77, 6.83, 6.89], [0.82, 10.46, 9.54], [6.61, 1.81, 2.32], [6.16, 1.52, 6.8], [1.53, 10.78, 6.25], [5.01, 2.3, 4.51], [3.34, 1.03, 9.93], [9.55, 6.55, 4.68], [9.83, 8.45, 9.29], [5.27, 4.03, 6.31], [7.53, 3.03, 5.14], [4.58, 6.39, 4.81], [0.51, 4.02, 9.21], [2.65, 9.97, 0.31], [7.38, 10.84, 4.85], [7.3, 6.88, 2.75], [8.38, 4.49, 2.29], [1.82, 6.08, 5.2], [6.17, 8.64, 4.75], [3.5, 7.39, 10.97], [0.04, 7.03, 2.48], [3.44, 8.58, 4.61], [3.56, 8.63, 2.25], [10.56, 3.22, 3.0], [3.28, 9.48, 8.8], [9.26, 5.26, 9.17], [9.36, 10.55, 10.91], [9.2, 8.72, 3.34], [4.12, 2.69, 2.06], [5.0, 2.7, 8.87], [4.06, 5.48, 1.7], [1.06, 1.95, 7.81], [9.16, 10.76, 7.11], [6.97, 0.72, 10.9], [10.27, 4.17, 0.5], [6.05, 7.0, 10.76]], "Si": [[10.59, 7.54, 0.91], [4.66, 6.58, 10.08], [4.81, 7.92, 5.27], [5.01, 1.38, 7.97], [0.86, 10.28, 4.75], [6.33, 10.45, 10.16], [1.05, 10.25, 0.14], [10.35, 7.74, 3.83], [3.79, 8.84, 0.64], [3.58, 9.81, 3.49], [8.52, 4.4, 7.96], [8.03, 8.25, 2.28], [3.26, 4.07, 1.89], [3.96, 10.57, 9.75], [1.17, 7.29, 6.06], [6.37, 10.08, 3.8], [10.0, 1.03, 0.23], [7.26, 2.03, 0.82], [10.68, 2.71, 8.42], [9.26, 6.79, 6.33], [8.89, 9.07, 10.39], [5.46, 2.69, 3.0], [9.55, 3.5, 1.8], [2.06, 1.34, 6.62], [3.48, 8.21, 7.85], [6.04, 2.76, 5.72], [10.53, 5.03, 10.16], [5.92, 3.79, 9.62]], "Y": [[7.64, 5.1, 4.23], [1.73, 2.24, 10.37], [6.41, 5.41, 1.23], [10.97, 9.48, 7.87], [7.23, 9.8, 6.91], [2.85, 6.65, 3.24], [1.11, 1.81, 3.19], [9.04, 1.27, 5.53], [3.35, 4.28, 5.42]]}}, "density": {"method": "The volume that VASP's r²SCAN+rVV10 gave after the learned potential's quench.", "known_error": "It was 4% from the measured density (root mean square) in 45 oxide glasses and dense films.", "g_per_cm3": 3.25}, "thermal_conductivity": {"method": "Calculated by the harmonic theory of Allen and Feldman, in r²SCAN+rVV10 without spin, by our plane-wave PAW DFT code. That relaxed the cell's atoms again at its volume, to 0.003 eV/Å, and found its force constants by perturbation theory, at 500 eV and Γ. They were interpolated to 4×4×4 wavevectors, with the long-ranged forces of the Born charges. A mode's diffusivity sums its couplings to the others by the heat flux, and we gave that sum's delta function a Gaussian's standard deviation of 1.4 meV, which is four spacings of the lower half of the modes. The modes have Bose–Einstein statistics, and the structure is frozen at every temperature. Anharmonicity, the long free paths of sound waves, any electrons' heat and a film's interfaces are left out.", "known_error": "It usually reads low, and it failed its check on films. For about 55 bulk oxide glasses at room temperature, it gave a median 0.8 of the measured value, and 0.65 to 1.1 for eight in ten. About a quarter of those were measured as diffusivities, which we multiplied by our own heat capacities. For 19 oxide and nitride films the median was 0.8 too, but that range was 0.5 to 1.6, and it predicted the changes between one laboratory's films no better than assuming none. In–Zn and In–Ga–Zn oxides read 0.45 to 0.75, and no oxide of Hf or Zr could be checked. Other temperatures are nearly unchecked, and the cold values can be much lower still, as Si₃N₄'s was at 100 K.", "at_300_k_w_per_m_k": 0.834, "along_x_y_and_z_at_300_k_w_per_m_k": [0.832, 0.792, 0.878], "by_temperature_w_per_m_k": {"100 K": 0.404, "150 K": 0.567, "200 K": 0.684, "250 K": 0.769, "300 K": 0.834, "400 K": 0.922, "500 K": 0.976, "600 K": 1.01}}, "dielectric_response": {"method": "Perturbation theory in r²SCAN+rVV10 by our DFT code, on a shifted 2×2×2 mesh, with the ions' part from the harmonic modes at Γ. One soft mode can dominate that part in a cell.", "known_error": "These weren't themselves checked against measurements. In 356 oxide cells both constants were a median 2% above those of a method in VASP, whose static constant erred by about 25% against measured oxides. That one was 1.6 to 1.8 times too high for five of nine films with much La or Zr, and only 0.4 to 0.6 of the four highest measured constants, those of Nb₂O₅, SrTa₂O₆, LaLuO₃ and a bismuth borate.", "electronic_dielectric_constant": 2.95, "static_dielectric_constant": 8.95, "mean_born_charges_e": {"N": -2.16, "O": -1.88, "Si": 3.25, "Y": 3.59}}, "run_times": ["r²SCAN+rVV10 relaxation, perturbation theory with a field and Allen–Feldman sums in our DFT code (101 atoms): 405 s on 16 vCPUs (AMD EPYC)."]}